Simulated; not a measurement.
{"molecule": "Nb(SiMe3)F4", "what": "The cross section and rate for the ionisation of tetrafluoro(trimethylsilyl)niobium by electrons, with its polarisability, in the gas", "formula": "C3H9F4NbSi", "ligands": {"SiMe3": "trimethylsilyl"}, "about": "Each species is calculated as one molecule in vacuum, in its lowest form found. Molecules are chosen to fill series, and some have never been made.", "series": ["The ions of NbF4X, in the gas"], "method": {"structure": "The lowest form found of the neutral, a singlet, from starts that the learned potential OrbMol-v2 proposed. It was relaxed in ωB97X-D3(BJ), in PySCF.", "cross_section": "The binary-encounter-Bethe (BEB) model of Kim and Rudd (Phys. Rev. A 50, 3954), a formula with no fitted constant, on the binding and kinetic energies of Hartree–Fock orbitals from PySCF 2.15.1. Those are in def2-TZVP. The level with the largest share (98%) of the orbital that ωB97X-D3(BJ)'s ion lacks is moved to ωB97M-V's vertical ionisation energy, as is any that lies above that, and the others keep Hartree–Fock's energies, which are often too deep. The rates depend strongly on those levels, so they're rougher than the peak. It's the total over all the ions that a collision gives, but leaves out excitation followed by autoionisation. Orbitals of like energies are listed together. Atoms beyond Ne have that basis uncontracted, and SBKJC core potentials, after Huo and Kim (Chem. Phys. Lett. 319, 576). Ionisation from those cores is left out.", "on_G₀W₀'s_levels": "The same sum, on ωB97X-D3(BJ)'s orbitals in that basis, with their binding energies from PySCF's G₀W₀ (density-fitted, by analytic continuation), and with no level moved. Each estimates a band of the photoelectron spectrum, without spin–orbit coupling, though beyond about 20 eV a real band often breaks up into satellites. Levels that DFT puts deeper than 40 eV only keep DFT's energies, and are marked so. A level's make-up is Löwdin's, in the free atoms' orbitals.", "dipole_and_polarisability": "ωB97M-V without its VV10 term, in PySCF, with all electrons in x2c-TZVPPall and diffuse functions. The polarisability is the electronic part alone, from the dipole in small static fields."}, "checks_against_measurements": ["On 1 measured peak cross section of a transition metal's compound, BEB on Hartree–Fock's levels is off by 0.30 Å² (2.0%), but that is too few to judge. BEB on G₀W₀'s levels is off by 9.7%.", "The rates, and the cross sections away from the peak, aren't checked.", "On 23 measured first photoelectron bands of transition metals' compounds (mostly closed shells), G₀W₀ is off by a mean of 0.25 eV (2.6%) and at most 0.7 eV, which passes the limit of 5% that was set beforehand. Their deeper levels aren't checked.", "On 16 measured polarisabilities (of hydrides, halides, three metallocenes and OsO4), ωB97M-V is off by a mean of 0.31 Å³ (3.6%), which passes the limit of 6% that was set beforehand, as do its trends. It had no case like this one, so this counts as unchecked."], "vertical_ionisation_energy_eV": {"ωB97M-V": 9.29, "PBE0-D3(BJ)": 9.11, "r²SCAN-D4": 8.88, "B2GP-PLYP-D3(BJ)": 9.26}, "Hartree–Fock_orbitals_[binding_eV,kinetic_eV,electrons]": [[10.4, 35.6, 2, "moved to the ionisation energy"], [12.4, 28.4, 4], [15.0, 27.4, 4], [15.3, 26.5, 2], [15.7, 24.7, 2], [15.8, 27.8, 4], [17.1, 52.4, 2], [17.1, 87.2, 4], [17.4, 82.6, 4], [17.8, 81.1, 4], [18.1, 46.8, 2], [18.6, 76.3, 4], [19.2, 75.6, 4], [19.9, 78.7, 2], [25.6, 33.1, 4], [26.8, 28.2, 2], [41.3, 105.4, 4], [42.6, 104.6, 4], [50.3, 48.1, 4], [50.9, 49.5, 2], [79.5, 31.2, 2], [305.4, 435.9, 6], [715.4, 1013.4, 8]], "BEB_cross_section_Å²": {"10 eV": 0.104, "12 eV": 0.408, "15 eV": 1.25, "20 eV": 4.33, "30 eV": 10.3, "50 eV": 15.9, "70 eV": 17.7, "100 eV": 18.0, "200 eV": 15.3, "500 eV": 9.47, "1000 eV": 5.88}, "its_peak": {"eV": 90, "Å²": 18.1}, "BEB_rate_coefficient_for_Maxwellian_electrons_m³_per_s": {"kT = 2 eV": {"value": 2.5e-16, "with_the_methods'_highest_and_lowest_ionisation_energies": [2.5e-16, 3.1e-16]}, "kT = 3 eV": {"value": 2.2e-15, "with_the_methods'_highest_and_lowest_ionisation_energies": [2.2e-15, 2.4e-15]}, "kT = 5 eV": {"value": 1.6e-14, "with_the_methods'_highest_and_lowest_ionisation_energies": [1.6e-14, 1.7e-14]}, "kT = 10 eV": {"value": 1e-13, "with_the_methods'_highest_and_lowest_ionisation_energies": [1e-13, 1e-13]}}, "on_G₀W₀'s_levels": {"G₀W₀_levels_[binding_eV,kinetic_eV,electrons,make-up]": [[9.4, 36.6, 2, "34% Nb 4d, 27% Si 3p"], [11.4, 29.3, 4, "68% C 2p"], [13.9, 28.9, 2, "58% C 2p, 38% H 1s"], [14.1, 35.1, 4, "51% C 2p, 33% H 1s"], [14.4, 56.4, 2, "50% F 2p, 29% C 2p"], [14.4, 78.1, 2, "81% F 2p"], [14.7, 32.4, 2, "52% C 2p, 29% H 1s"], [14.7, 65.5, 2, "61% F 2p, 22% C 2p"], [14.8, 53.5, 2, "43% F 2p, 33% C 2p"], [14.9, 79.9, 4, "90% F 2p"], [15.2, 45.8, 2, "37% F 2p, 35% C 2p"], [15.3, 81.6, 4, "92% F 2p"], [15.9, 70.3, 2, "77% F 2p"], [16.2, 78.2, 2, "81% F 2p"], [16.3, 49.3, 2, "41% F 2p, 22% C 2p"], [16.3, 56.2, 2, "54% F 2p, 21% C 2p"], [16.6, 69.9, 2, "77% F 2p, 22% Nb 4d"], [17.2, 79.0, 2, "79% F 2p"], [22.4, 33.9, 4, "52% C 2s, 37% H 1s"], [23.3, 28.3, 2, "48% C 2s, 32% H 1s"], [35.2, 109.1, 4, "90% F 2s"], [36.2, 106.2, 4, "86% F 2s"], [44.6, 46.4, 4, "93% Nb 4p", "DFT's"], [45.1, 46.9, 2, "90% Nb 4p", "DFT's"], [69.8, 31.2, 2, "97% Nb 4s", "DFT's"], [279.3, 435.5, 6, "99% C 1s", "DFT's"], [673.9, 1012.9, 8, "100% F 1s", "DFT's"]], "BEB_cross_section_Å²": {"10 eV": 0.086, "12 eV": 0.487, "15 eV": 1.72, "20 eV": 6.14, "30 eV": 13.0, "50 eV": 19.0, "70 eV": 20.9, "100 eV": 21.1, "200 eV": 17.6, "500 eV": 10.9, "1000 eV": 6.71}, "its_peak": {"eV": 86, "Å²": 21.2}, "BEB_rate_coefficient_for_Maxwellian_electrons_m³_per_s": {"kT = 2 eV": 3.2e-16, "kT = 3 eV": 2.9e-15, "kT = 5 eV": 2.2e-14, "kT = 10 eV": 1.3e-13}, "agreement": "Its first level, at 9.38 eV, is 1% above ωB97M-V's vertical ionisation energy. Its peak is 17% above that on Hartree–Fock's levels, and its rate at kT = 3 eV is 34% above theirs."}, "in_ωB97M-V": {"dipole_moment_D": 2.33, "mean_polarisability_Å³": 16.4}, "atoms_in_ωB97X-D3(BJ)_Å": "Nb 0.000 0.000 0.000; C -1.181 -3.281 0.850; Si -1.899 -1.787 -0.017; C -3.425 -1.157 0.854; C -2.229 -2.125 -1.828; H -0.932 -3.059 1.899; H -0.269 -3.631 0.343; H -1.916 -4.104 0.846; H -3.207 -0.913 1.905; H -3.808 -0.246 0.371; H -4.219 -1.922 0.833; H -2.592 -1.224 -2.348; H -1.318 -2.475 -2.336; H -3.003 -2.905 -1.928; F -1.261 1.037 0.927; F 0.853 -1.400 -0.925; F -0.029 1.101 -1.491; F 1.115 -0.156 1.471", "run_times": ["ωB97X-D3(BJ) relaxations of a neutral species, with its vibrations, and its single points in four functionals and with spin–orbit coupling, and its ions at that structure, its Hartree–Fock orbitals and its dipole in small fields, in PySCF (18 atoms): 1,253 s on 8 vCPUs (AMD EPYC).", "ωB97X-D3(BJ) single points of a neutral and its cation, with the neutral's Hartree–Fock orbitals and G0W0 levels, in PySCF (18 atoms): 413 s on 8 vCPUs (AMD EPYC)."]}